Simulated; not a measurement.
{"formula": "Na2CdSnS4", "space_group": "I-4", "property": "an insulator's gap by self-consistent GW, the same whatever the starting functional", "method": {"name": "QSGW, starting from the crystal as relaxed in r²SCAN+rVV10", "program": "VASP 6.6.1; our DFT code", "as_run": ["QSGW, by VASP on top of our DFT code's G₀W₀, on the structure that r²SCAN+rVV10 relaxed in our DFT code, without spin–orbit coupling or phonons. Starting from HSE06, the levels and orbitals are iterated in both G and the screening."], "by_quantity": ["band gap, least direct gap: QSGW"], "in_general": "Quasiparticle self-consistent GW iterates the levels and orbitals until they reproduce themselves, so it doesn't depend on the starting functional. Its screening lacks the attraction between electrons and holes and is too weak, so its gaps were 0.55 eV wider than measured ones on average over 154 crystals (Großmann and colleagues, 2025). Spin–orbit coupling and phonons, which both narrow gaps, are left out. Our DFT code calculates the first step and VASP the further cycles. Our own scripts extrapolate the first step in plane waves and k-points, add the cycles' change, corrected for their coarse mesh, and interpolate onto denser bands."}, "notes": ["QSGW, by VASP on top of our DFT code's G₀W₀, on the structure that r²SCAN+rVV10 relaxed in our DFT code, without spin–orbit coupling or phonons. Starting from HSE06, the levels and orbitals are iterated in both G and the screening."], "structure": {"cell": {"a": 6.538, "c": 9.685}, "sites": [["Na", "2a", 0, 0, 0], ["Na", "2c", 0, 0.5, 0.25], ["Cd", "2b", 0, 0, 0.5], ["Sn", "2d", 0, 0.5, 0.75], ["S", "8g", 0.2122, 0.2657, 0.6243]], "relaxed_in": "r²SCAN+rVV10", "starting_structure": "a calculated one from the Materials Project"}, "values": {"band_gap_by_QSGW_in_eV": 4.26, "least_direct_gap_by_QSGW_in_eV": 4.26}, "notes_on_the_results": {"notes": ["Band gap by QSGW: 4.26 eV, direct, at Γ.", "Between the two edge states HSE06 gives a gap of 2.97 eV, one step of GW from it gives 3.82 and QSGW gives 4.26.", "Spin–orbit coupling changes r²SCAN's gap by under 0.02 eV, which isn't included."], "on_the_method": {"caveats": ["The numerical error is about ±0.09 eV, its largest part from the first step's extrapolations."], "uncertainty_of_the_calculation": {"band gap": "0.09 eV"}}}, "run_times": {"this_calculation": ["Our DFT code, G₀W₀@HSE06 quasiparticle energies with their ground state (8 atoms, 16 k-points, 508 bands, 100 eV screening cutoff): 63 s on 4 vCPUs (AMD EPYC).", "Our DFT code, G₀W₀@HSE06 quasiparticle energies with their ground state (8 atoms, 32 k-points, 508 bands, 100 eV screening cutoff): 63 s on 16 vCPUs (Intel Xeon).", "Our DFT code, G₀W₀@r²SCAN quasiparticle energies with their ground state, 3 runs (8 atoms, 4 k-points): from 7 s (508 bands, 100 eV screening cutoff) to 23 s (1,038 bands, 165 eV screening cutoff) on 4 vCPUs (AMD EPYC), summing to 41 s.", "Our DFT code, G₀W₀@r²SCAN quasiparticle energies with their ground state (8 atoms, 4 k-points, 2,013 bands, 260 eV screening cutoff): 43 s on 16 vCPUs (Intel Xeon).", "Our DFT code, r²SCAN+rVV10 single point with band energies (8 atoms, 48 k-points, bands at 12 k-points): 9 s on 4 vCPUs (AMD EPYC).", "Our DFT code, r²SCAN single point, 2 runs (8 atoms): 8 s (48 k-points) and 17 s (192 k-points) on 4 vCPUs (AMD EPYC).", "Our DFT code, r²SCAN single point with band energies, 2 runs (8 atoms, 48 k-points): 14 s (bands at 5 k-points) and 18 s (bands at 109 k-points) on 4 vCPUs (AMD EPYC).", "Our DFT code, r²SCAN+SOC single point with band energies (8 atoms, 48 k-points, with a search for the band edges over many further k-points): 20 s on 16 vCPUs (AMD EPYC)."]}}